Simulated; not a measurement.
{"formula": "La8P3SeS4", "space_group": "R-3m", "property": "orbital make-up of the electronic states", "method": {"name": "r²SCAN+rVV10, with Löwdin's projections of the states", "program": "our DFT code", "known_error": "In our tests on 61 crystals, our DFT code and VASP agreed within 0.05 eV on a centre and 1 point on a share nine times in ten, but another choice of orbitals often changes a share by 10 to 60% of itself, and typically moves a centre by 0.1 eV, or by 0.3 for an early metal's d and 0.7 for a metal's p."}, "notes": ["Our DFT code projects the states on free atoms' orbitals, made orthogonal by Löwdin's method, and our own script averages over energy, so counts and shares are approximate.", "A shell's centre is the mean energy of the middle 80% of its filled states, over all its element's atoms, and its marks are the means around their 10% and 90% points. Its count includes its share of the bonds, so a formally empty shell has one too.", "Energies are from the Fermi level, and states are counted down to −12 eV, or −17 for La 5d, P 3p, Se 4p and S 3p. A shell may have gaps between its marks, so its centre is a mean and needn't be a level. Weight in a distant band can pull a mark far out, and the centre too.", "Densities of states are of both spins, and are converged to about 5%, except beside narrow peaks and in dips. Those at the Fermi level are averaged over about 0.1 eV, so beside a steep edge they take in its tail.", "The rest of the states lies in shells that aren't named, such as most elements' outer s, or in no orbital, as between the atoms. Most metals' empty p shells aren't projected on, so their neighbours' counts and shares take in part of that weight.", "The d shell of La is wide enough to take in part of the neighbours' states, so its weight in the filled states and at the Fermi level can be too high.", "The f shell of La is empty in the free atom, so its count is mixed in from other states, and its weight in the filled states and at the Fermi level depends much on the projection.", "These states are calculated without spin–orbit coupling, which would split Se 4p."], "structure": {"cell": {"a": 8.45, "c": 20.569}, "sites": [["La", "6c", 0, 0, 0.2483], ["La", "18h", 0.1625, 0.8375, 0.0835], ["P", "9d", 0.5, 0, 0.5], ["Se", "3b", 0, 0, 0.5], ["S", "3a", 0, 0, 0], ["S", "9e", 0.5, 0, 0]], "relaxed_in": "r²SCAN+rVV10", "starting_structure": "a calculated one from the Alexandria database"}, "values": {"filled_shells": {"La 5d": {"electrons_per_atom": 2.0, "centre_eV": null, "lower_mark_eV": null, "upper_mark_eV": -0.4}, "La 4f": {"electrons_per_atom": 0.2, "centre_eV": -2.48, "lower_mark_eV": -4.8, "upper_mark_eV": -0.2}, "P 3p": {"electrons_per_atom": 3.7, "centre_eV": -2.65, "lower_mark_eV": -3.3, "upper_mark_eV": -2.3}, "Se 4p": {"electrons_per_atom": 4.4, "centre_eV": -4.23, "lower_mark_eV": -5.2, "upper_mark_eV": -3.7}, "S 3p": {"electrons_per_atom": 4.6, "centre_eV": -4.47, "lower_mark_eV": -5.1, "upper_mark_eV": -3.5}}, "states_at_the_fermi_level_per_eV_per_atom": 0.34, "mean_states_per_eV_per_atom_in_ranges_from_the_fermi_level": {"−1.5 to 0 eV": 0.21, "−0.3 to 0 eV": 0.37, "0 to 0.3 eV": 0.43, "0 to 1.5 eV": 0.71}, "shares_at_the_fermi_level_percent": {"La 5d": 74, "La 4f": 14, "S 3p": 3, "P 3p": 3, "Se 4p": 1, "the rest": 5}, "states_at_the_fermi_level_per_eV_per_atom_of_its_element": {"La 5d": 0.5, "La 4f": 0.094, "P 3p": 0.059, "Se 4p": 0.052, "S 3p": 0.047}}, "ground_state": {"method": "r²SCAN+rVV10", "program": "our DFT code", "energy_above_hull_meV_per_atom": 6, "magnetic_order": "none"}, "notes_on_the_results": {"notes": ["Part of La 5d lies far down, among the s bands, which pull its lower mark down to −9.0 eV, and can pull its centre too, which comes out at −3.29 eV, so neither is given as a value.", "Within 1.5 eV of the Fermi level the density of states, per eV and atom and averaged over about 0.1 eV, is highest (1.30) at the upper end of that range. Within 1.5 eV of the Fermi level it is lowest (0.010) at the lower end of that range."]}, "run_times": {"this_property": ["Our DFT code, r²SCAN+rVV10 single point with density of states (16 atoms, 5×5×5 k-mesh, 10×10×10 k-mesh for the density of states): 63 s on 16 vCPUs (AMD EPYC)."]}}